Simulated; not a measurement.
{"formula": "HfO2", "space_group": "Pca2_1", "property": "point defect", "of": {"defect": "Fe on Hf's site"}, "method": {"name": "DD-RSH-CAM supercell at one k-point, with the atoms relaxed from where r²SCAN left them after a search in PBEsol, and corrected for its size, with r²SCAN's changes of energy in a larger supercell of 192 atoms", "program": "VASP 6.6.1, with our DFT code for the band gap and the permittivities, and pydefect 0.10.1 for the correction", "known_error": "Only four levels of V to Ni in semiconductors were checked, which were 0.5 eV from measured ones on average and up to 1.2; those tests had no larger supercell and no relaxation in the hybrid. This method failed a later check on 3d metals on a host atom's site, though it would have passed without the cases in Ge. It missed 4 of 13 measured levels, and we allowed at most a fifth. With each missed one put at a band edge, it was off by 27% of the gap on average, and a guess of mid-gap by 28%. That leaves out 32 more, which it hadn't settled or hadn't been run for. Of the 8 in hosts other than Ge it missed 1, and was off by 19%, against that guess's 23%."}, "notes": ["Charges from +4 to −4 were calculated, in a supercell of 96 atoms whose images lie 10.5 Å apart. There, at one mean-value k-point, away from Γ, VASP relaxed 114 defect structures with PBEsol, and then, with r²SCAN, the best at each charge that the defect held. A relaxation stops, often at its first step in the second functional, once it is predicted to gain under 4 meV more in the first or 8 meV in the second, and that gain is counted. One that runs out of steps may have up to 50 meV left. The size correction (after Kumagai and Oba) uses a static permittivity of 19 to 24 by axis.", "The remaining notes are on the crystal's structure and ground state.", "The gap in r²SCAN is typically 20 to 30% too narrow, by our tests."], "caution": "Some of these results are doubtful; see the notes after them.", "values": {"stable_charges": null, "transition_levels": null}, "structure": {"cell": {"a": 5.247, "b": 5.031, "c": 5.06}, "sites": [["Hf", "4a", 0.0325, 0.233, 0], ["O", "4a", 0.133, 0.43, 0.3602], ["O", "4a", 0.2321, 0.9611, 0.7499]], "relaxed_in": "r²SCAN", "starting_structure": "a calculated one from the Materials Project"}, "ground_state": {"method": "r²SCAN", "program": "our DFT code", "energy_above_hull_meV_per_atom": 20, "magnetic_order": "none"}, "notes_on_the_results": {"notes": ["VASP then relaxed the perfect cell and twelve of the defect's structures in DD-RSH-CAM, on the same lattice. The perfect cell's atoms moved by up to 0.05 Å, which gained 0.15 eV, and the defect's structures were given the same moves beforehand. The valence-band top is the perfect cell's highest level, moved by r²SCAN's step from its k-point to the true top. The gap of 7.19 eV is DD-RSH-CAM's by our DFT code on r²SCAN's structure, plus the 0.07 eV by which relaxing widened it at the cell's k-point. These values leave out spin–orbit coupling, which narrows the ground state's gap by 0.05 eV. DD-RSH-CAM's share of exact exchange falls from 100% at short range to 21% at long range, which is the inverse of the crystal's electronic permittivity, and is half way between at 0.3 Å. Where a band edge is made of d levels whose shell isn't full, DD-RSH-CAM's gap can be far too wide: by 1 to 3 eV in the monoxides from MnO to NiO (Liu et al., 2020, J. Phys.: Condens. Matter 32, 015502). In our tests it is 0.7 eV too wide in TiO₂, whose shell is empty, and in LiCoO₂, whose cobalt has no moment, it is 6.5 eV where HSE06 gives 4.2.", "With r²SCAN, VASP also relaxed the states that are stable or nearly so in a larger supercell, of 192 atoms whose images lie 14.3 Å apart, and corrected them likewise. That changed their energies by +0.03 eV at +3, +0.06 eV at +2, +0.02 eV at +1, +0.01 eV at 0, 0.00 eV at −1, +0.05 eV at −2, +0.03 eV at −3 and +0.09 eV at −4. DD-RSH-CAM wasn't run in that cell, and its energies at those charges are given the same changes.", "Its levels in DD-RSH-CAM aren't settled, since not every run finished soundly.", "Counting from the valence-band top, the study from r²SCAN's energies, in HSE06's gap of 6.1 eV, has (+3/+1) at 0.29 eV; (+1/0) at 1.12 eV; (0/−1) at 1.30 eV; (−1/−2) at 3.60 eV; (−2/−3) at 5.40 eV; (−3/−4) at 5.57 eV. That puts (+3/+1) 5.79 eV, (+1/0) 4.97 eV, (0/−1) 4.79 eV, (−1/−2) 2.48 eV, (−2/−3) 0.69 eV and (−3/−4) 0.52 eV below HSE06's conduction-band bottom. Not all of that study's levels are settled.", "These further numbers aren't settled. By DD-RSH-CAM's own states, at +4, +3, +2, 0, −1, −2 and −4, (+4/+2) lies 1.24 eV above the valence-band top, (+2/0) lies 1.28 eV above the valence-band top, (0/−1) lies 1.69 eV above the valence-band top, (−1/−2) lies 2.93 eV below the conduction-band bottom and (−2/−4) lies 0.23 eV below the conduction-band bottom.", "This defect has settled charges or levels only in r²SCAN, so no other functional confirms them.", "Across a series of dopants on Hf's site in this crystal, r²SCAN, HSE06 and DD-RSH-CAM mostly agree on the trend of the levels that all three give as values. Among 10 dopants, 29 pairs of those levels have the same charges and lie at least 5% of the gap apart in some functional, and all three put 26 of these pairs in the same order. That leaves out any level that one of them doesn't settle, on which they may agree less. On whether a dopant can turn positive, negative, both or neither anywhere in the gap, they agree for 10 of the 10 whose stable charges all three give.", "The remaining notes are on the crystal's structure and ground state.", "The crystal lies 20 meV per atom above another structure of this formula, a measured one (COD 1528988) in space group P2_1/c."]}, "run_times": {"this_property": ["Our DFT code, r²SCAN DFPT permittivity and Born charges with their ground state (12 atoms, 96 k-points, further k-points of its own for the field's response): 10 s on 16 vCPUs (AMD EPYC).", "Our DFT code, RPA@r²SCAN dielectric matrix at one q-point with its ground state (12 atoms, 4 k-points, 1,199 empty bands, 150 eV screening cutoff): 20 s on 16 vCPUs (AMD EPYC).", "Our DFT code, DD-RSH-CAM single point (12 atoms, 36 k-points): 30 s on 16 vCPUs (AMD EPYC).", "Our DFT code, DD-RSH-CAM's screened stand-in single point with band energies (12 atoms, 36 k-points, bands at 10 k-points): 87 s on 16 vCPUs (AMD EPYC).", "Our DFT code, r²SCAN single point (12 atoms, 96 k-points): 13 s on 4 vCPUs (AMD EPYC).", "Our DFT code, HSE06 single point with band energies (12 atoms, 36 k-points, bands at 10 k-points): 60 s on 16 vCPUs (AMD EPYC).", "Our DFT code, r²SCAN single point with band energies (12 atoms, 128 k-points, bands at 4 k-points): 17 s on 4 vCPUs (AMD EPYC).", "Our DFT code, r²SCAN DFPT Γ-point phonons, permittivity and Born charges with their ground state (12 atoms, 96 k-points, further k-points of its own for the field's response): 32 s on 16 vCPUs (AMD EPYC).", "pydefect, finite-size charge corrections, 114 runs: 1 to 4 s each on 4 vCPUs, summing to 4.6 min.", "Its runs, timed or not, include those on the perfect crystal, and the semilocal search for the defect's structures."]}}